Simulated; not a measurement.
{"formula": "Fe14CoSi", "space_group": "Cmmm", "property": "magnetic ground state among collinear orders", "method": {"name": "r²SCAN", "program": "dft", "known_error": "On metals of V to Ni other than oxides and halides in our tests, it told rightly whether a magnet has a net moment or is an antiferromagnet in 82 of 96, made strong magnets' net moments 14% too large on average, and gave moments to 13 of 22 that have no magnetic order. Its competing phases and elements may have used one too. Put on one zero, their energies agreed within 0.13 meV per atom in nine of ten, but about one magnetic run in fifty ended in another state."}, "notes": ["The moments are spins alone, and a site's is that within a sphere whose radius is about 0.4 of its atom's shortest bond.", "A label such as Fe1 counts that element's sites, in the structure's order.", "Moments that are too large can reverse the polarisation's sign, as they do in iron.", "r²SCAN puts the magnetic metals Cr, Fe and Co too low in energy beside many of their compounds, so one that has been made can seem unstable, most of all where that element is among its competing phases.", "In our tests r²SCAN made most magnetic metals' net moments too large, a few by over half. A weak moment can be several times too large, and even a large one may not be real."], "caution": "Some of these results are doubtful; see the notes after them.", "structure": {"cell": {"a": 5.749, "b": 8.035, "c": 8.026}, "sites": [["Fe", "2a", 0, 0, 0], ["Fe", "2b", 0.5, 0, 0], ["Fe", "4e", 0.25, 0.25, 0], ["Fe", "4f", 0.25, 0.25, 0.5], ["Fe", "8n", 0, 0.246, 0.2527], ["Fe", "8o", 0.2543, 0, 0.2509], ["Co", "2c", 0.5, 0, 0.5], ["Si", "2d", 0, 0, 0.5]], "relaxed_in": "r²SCAN", "starting_structure": "a calculated one from the Alexandria database"}, "values": {"magnetic_order": "ferromagnetic", "kind_of_order_is_decided_in_this_method": true, "net_moment_μB_per_formula_unit": 38.16, "magnetisation_T": 2.4, "site_moments_μB": {"Fe1": 2.8, "Fe2": 2.69, "Fe3": 2.78, "Fe4": 2.69, "Fe5": 2.73, "Fe6": 2.73, "Co": 1.99, "Si": -0.12}, "spin_polarisation_at_fermi_level_percent": -42, "list_of_orders": [{"order": "parallel spins", "energy_meV_per_magnetic_atom": 0}, {"order": "spins opposed in none of the Co–Fe6 pairs at 2.45 Å, none of the Fe4–Fe5 pairs at 2.45 Å, none of the Fe2–Fe6 pairs at 2.46 Å and all of the Fe1–Fe3 pairs at 2.47 Å", "energy_meV_per_magnetic_atom": 99}, {"order": "spins opposed in none of the Co–Fe6 pairs at 2.45 Å, none of the Fe4–Fe5 pairs at 2.45 Å, all of the Fe2–Fe6 pairs at 2.46 Å and none of the Fe1–Fe3 pairs at 2.47 Å", "energy_meV_per_magnetic_atom": 100}, {"order": "Co opposed to Fe (spins opposed in all of the Co–Fe6 pairs at 2.45 Å, none of the Fe4–Fe5 pairs at 2.45 Å, none of the Fe2–Fe6 pairs at 2.46 Å and none of the Fe1–Fe3 pairs at 2.47 Å) (1.6 μB on Co)", "energy_meV_per_magnetic_atom": 101}]}, "ground_state": {"method": "r²SCAN", "program": "dft", "energy_above_hull_meV_per_atom": 14}, "notes_on_the_results": {"notes": ["By their coarse meshes of k-points, the list's energies can be several meV off.", "The polarisation is averaged over about 0.1 eV, and is negative since it favours the minority spin.", "This is the lowest state found from 42 collinear starts. The list's distances and energies, per Fe or Co atom, are from rougher runs with fewer k-points, on the structure relaxed from parallel spins. With the two compared states relaxed and with the full k-points, the best other state lies 98 meV per Fe or Co atom higher. The list leaves out further states, from +148 up."]}}